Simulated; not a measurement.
{"formula": "K2BiNpS4", "space_group": "P2/m", "property": "magnetic ordering temperature, exchange couplings and magnons", "method": {"name": "r²SCAN+rVV10 fit to collinear orders' energies, with a classical Monte Carlo", "program": "The DFT code and UppASD 6.0.2", "known_error": "Our tests had too few crystals with such spins to give its error."}, "notes": ["The couplings are from the energies of collinear orders, with the relaxed crystal held. 16 runs were made, in cells of up to 32 atoms. The k-meshes have 24 to 48 points.", "The Curie–Weiss temperature is much rougher than an ordering temperature, and can have the wrong sign where couplings compete.", "With the same couplings, quantum spins S would have mean-field and Curie–Weiss temperatures (S + 1)/S times as large as these classical ones.", "The remaining notes are on the crystal's structure and ground state.", "A partly filled 5f shell has several states in r²SCAN, and a calculation can end in one that is up to 0.1 eV per atom above the lowest, with another gap and another ranking of the magnetic orders.", "The ground state's moments on neptunium are the spins alone, without the orbital moments that spin–orbit coupling brings. The real moments on neptunium, and their order, may be quite different, or they may vanish.", "r²SCAN puts the filled 5f levels of neptunium too high and the empty ones too low, so the real gap may be much wider than r²SCAN's.", "The ground state's two gaps alone don't show whether spin–orbit coupling has inverted the bands.", "With spin–orbit coupling a gap in r²SCAN+rVV10 is usually too narrow, unless the bands are inverted, so it needn't be nearer the real one than the gap without.", "r²SCAN+rVV10 can choose the wrong magnetic order, or give one to a crystal that really has none."], "caution": "Some of these results are doubtful; see the notes after them.", "values": {"neel_temperature_K": null}, "structure": {"cell": {"a": 7.167, "b": 4.136, "c": 7.661, "beta": 108.08}, "sites": [["K", "1a", 0, 0, 0], ["K", "1e", 0.5, 0.5, 0], ["Bi", "1f", 0, 0.5, 0.5], ["Np", "1g", 0.5, 0, 0.5], ["S", "2m", 0.2392, 0, 0.7118], ["S", "2n", 0.2652, 0.5, 0.2894]], "relaxed_in": "r²SCAN+rVV10", "starting_structure": "a calculated one from the Alexandria database"}, "ground_state": {"method": "r²SCAN+rVV10", "program": "dft", "energy_above_hull_meV_per_atom": 0, "magnetic_order": "antiferromagnetic"}, "notes_on_the_results": {"notes": ["The fit is too poor for any of the figures below to be given as a value. Such a misfit comes from couplings of more than two spins, from orbitals that are filled differently in different orders, or from longer couplings than could be fitted.", "They are fitted to E = −Σ J e·e over pairs of unit vectors, so a positive J favours parallel spins. There are 5 couplings, out to 8.3 Å, which take in those of longer bonds. Of the couplings, 4 are too small to tell from none, and taken as none. The fit misses the energies by 52 meV per spin, where those energies span 210 meV per spin. The spins are Np 4.0 μB, by the orders' net moments. Spin–orbit coupling is left out, and the functional describes the f moments of Np badly, so what follows may be far from the truth.", "The chief couplings in meV, each with the first atom's number of such neighbours: Np–Np −68.0 (2 at 7.66 Å).", "All of one atom's couplings add up to: Np −136 meV.", "Cooled in UppASD, the model ends in a spiral or canted state, 140 meV per spin below this order. In that state the Np–Np pairs at 7.66 Å that are parallel in this order have a mean cosine of −1.00.", "In a classical Monte Carlo (UppASD) it is disordered even at a twenty-fifth of the 526 K of mean field, so no ordering temperature or magnons are given. Its couplings of over a twentieth of the strongest join the spins only into chains. The Curie–Weiss temperature is −526 K for these classical spins."]}, "run_times": {"this_property": ["r²SCAN+rVV10 single point, 16 runs (spin-polarised): from 15 s (16 atoms, 48 k-points) to 3.8 min (32 atoms, 24 k-points) on 16 vCPUs, summing to 26 min.", "UppASD, classical Heisenberg Monte Carlo temperature scan with the model's ground state (2 spins and 2 couplings per cell, supercells of some thousands of spins): 19 s on 16 vCPUs (AMD EPYC).", "Together these used 6.9 vCPU-hours."]}}